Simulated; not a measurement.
{"formula": "ZnSe", "space_group": "P6_3mc", "property": "lattice thermal conductivity", "of": {"temperature_K": 300}, "method": {"name": "the phonons' Boltzmann equation with three-phonon, four-phonon and isotope scattering, and wave-like tunnelling between branches, on forces from r²SCAN", "program": "The DFT code, phono3py 4.13 and FourPhonon 1.3, with our own scripts for the force constants", "known_error": "In our test of r²SCAN near 300 K on 44 crystals that are bonded in three dimensions, it lay typically 13% above single crystals' measured values and 50% above polycrystals', and one in ten was off by a factor of 2."}, "notes": ["The conductivity is a mean over directions, for the perfect lattice as it is at 0 K, whether or not that survives to this temperature.", "The force constants were fitted to the forces in 108 randomly displaced supercells, with Born charges found by perturbation theory with r²SCAN.", "The strongest bonds set the cubic forces' share, which says little of a loosely held atom.", "The carriers' medians are weighted by the heat that each mode carries, and that of the free path needn't be the product of the other two. These medians follow whichever modes still carry the heat, so more scattering can raise them.", "Branches are counted from the lowest at each wavevector.", "The phonons' mesh has 3,971 wavevectors, and a listed mode's share of the heat is that of all its equivalent wavevectors together. The modes nearest Γ also stand for the longer waves that the mesh misses, so their shares, and those of the lowest frequencies, depend on the mesh. The four-phonon rates are sampled at random, so the lifetime and share of a mode that is scattered mostly that way can be far off.", "The grains' walls are taken to scatter every phonon.", "Wavevectors q are in the reciprocal axes of the conventional cell.", "The remaining notes are on the crystal's structure and ground state.", "The gap in r²SCAN is typically 20 to 30% too narrow, by our tests."], "values": {"conductivity_W_per_m_K": 17, "conductivity_by_axis_W_per_m_K": {"a": 17, "b": 17, "c": 18}, "isotopically_pure_conductivity_W_per_m_K": 18, "conductivity_in_100_nm_grains_W_per_m_K": 7.7, "lattice_thermal_diffusivity_mm2_per_s": 9.8, "isochoric_heat_capacity_MJ_per_m3_K": 1.73, "heat_carriers": {"median_free_path_nm": 100, "median_speed_km_per_s": 2.2, "median_lifetime_ps": 39, "percent_of_heat_capacity_that_carries_half_the_heat": 1.6}, "frequency_below_which_heat_is_carried_cm-1": {"50%": 48, "90%": 103}, "percent_of_heat_by_frequency_cm-1": {"0 to 20": 11, "20 to 40": 30, "40 to 60": 20, "60 to 80": 18, "80 to 100": 10, "100 to 120": 5, "120 to 140": 1, "over 140": 4}, "percent_of_heat_by_branch": {"1": 24, "2": 25, "3": 23, "4": 8, "5": 16, "6": 2, "7 to 12": 2}, "modes_that_carry_the_most_heat": [{"branch": 3, "at": "q = (1/19, 0, 1/11)", "equivalent_wavevectors": 12, "frequency_cm-1": 30, "speed_km_per_s": 4.3, "lifetime_ps": 220, "percent_of_heat": 5.2}, {"branch": 3, "at": "q = (1/19, 0, 0)", "equivalent_wavevectors": 6, "frequency_cm-1": 23, "speed_km_per_s": 4.4, "lifetime_ps": 350, "percent_of_heat": 5.1}, {"branch": 2, "at": "q = (1/19, 0, 1/11)", "equivalent_wavevectors": 12, "frequency_cm-1": 18, "speed_km_per_s": 2.6, "lifetime_ps": 280, "percent_of_heat": 2.5}, {"branch": 1, "at": "q = (1/19, 0, 1/11)", "equivalent_wavevectors": 12, "frequency_cm-1": 15, "speed_km_per_s": 2.2, "lifetime_ps": 300, "percent_of_heat": 1.9}, {"branch": 1, "at": "q = (1/19, 0, 0)", "equivalent_wavevectors": 6, "frequency_cm-1": 12, "speed_km_per_s": 2.2, "lifetime_ps": 460, "percent_of_heat": 1.7}, {"branch": 2, "at": "q = (1/19, 0, 0)", "equivalent_wavevectors": 6, "frequency_cm-1": 12, "speed_km_per_s": 2.2, "lifetime_ps": 430, "percent_of_heat": 1.6}, {"branch": 2, "at": "q = (1/19, 1/19, 1/11)", "equivalent_wavevectors": 12, "frequency_cm-1": 23, "speed_km_per_s": 2.4, "lifetime_ps": 270, "percent_of_heat": 1.6}, {"branch": 3, "at": "q = (0, 0, 1/11)", "equivalent_wavevectors": 2, "frequency_cm-1": 23, "speed_km_per_s": 5.0, "lifetime_ps": 230, "percent_of_heat": 1.4}], "heat_capacity_weighted_anharmonic_linewidth_percent_of_frequency": 0.91, "cubic_forces_at_classical_thermal_displacements_percent_of_harmonic": 21, "four_phonon_percent_of_heat_carrying_phonons_scattering": 17, "tunnelling_percent_of_conductivity": 0}, "measured": ["Measured on ZnSe (F-43m): thermal conductivity 0.19 W/(cm K) (300 K, lattice part).", "Measured on ZnSe (cubic, F-43m): thermal conductivity 18 W/(m K) (single crystal).", "Measured on ZnSe (F-43m): thermal conductivity 19 W/(m K) (300 K).", "Measured on ZnSe (F-43m): thermal conductivity 18 W/(m K) (300 K, CVD material).", "Measured on ZnSe (sphalerite, F-43m): thermal conductivity 19 W/(m K)."], "structure": {"cell": {"a": 4, "c": 6.57}, "sites": [["Zn", "2b", "1/3", "2/3", 0], ["Se", "2b", "1/3", "2/3", 0.374]], "relaxed_in": "r²SCAN", "starting_structure": "a measured one from the Crystallography Open Database"}, "ground_state": {"method": "r²SCAN", "program": "dft", "energy_above_hull_meV_per_atom": 0, "magnetic_order": "none"}, "notes_on_the_results": {"notes": ["The conductivity would be 23% higher without four-phonon scattering, and 3% lower in the relaxation-time approximation.", "Our own correction for the longest sound waves, which phono3py's mesh samples poorly, gives 9% of the conductivity.", "A separate calculation of its harmonic spectrum, by frozen waves, found no imaginary mode at its own wavevectors."]}, "run_times": {"this_property": ["Drawing of randomly displaced supercells: 1 s on 4 vCPUs (AMD EPYC).", "r²SCAN single point, 20 runs: from 8 s (32 atoms, 12 k-points) to 34 s (32 atoms, 36 k-points) on 16 vCPUs, summing to 5.0 min.", "r²SCAN single point, 92 runs: from 10 s (16 atoms, 16 k-points) to 32 s (24 atoms, 18 k-points) on 4 vCPUs (AMD EPYC), summing to 30 min.", "r²SCAN DFPT permittivity and Born charges with their ground state (4 atoms, 196 k-points, 196-point k-mesh for the density and further k-points of its own for the field's response): 24 s on 4 vCPUs (AMD EPYC).", "phono3py and FourPhonon, phonon Boltzmann transport with three-phonon scattering and randomly sampled four-phonon processes, after a fit of force constants to given forces (4 atoms, 3,971 three-phonon q-points): 4.3 min on 16 vCPUs (AMD EPYC).", "Together these used 4.5 vCPU-hours."]}}